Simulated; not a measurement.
{"film": "amorphous Hf₂Si₂O₅N₂", "guest": "Pb", "charge": "+2", "method": "Plane-wave PAW DFT in our DFT code, at Γ, in fixed periodic cells with one added atom of the guest. Many starts were proposed by a learned potential, and r²SCAN found every structure here, with a cutoff of 330 eV, coarse grids and a held total spin. Energies are single points at those structures, with a free spin and the program's search for lower electronic states, in r²SCAN, r²SCAN+rVV10 and PBEsol at 570 eV, and in HSE06 and DD-PBE0 at 510 eV. (The cutoffs are smooth, and the program's warnings quote their upper ends, 10% higher.) Another method may prefer another site, spin or path than r²SCAN's. DD-PBE0 is PBE0 with 1/ε∞ of exact exchange, here 0.27. A full shell with a wide gap was tested for a magnetic state only in r²SCAN. There is no spin–orbit coupling, and no thermal or zero-point term. A cell's highest filled and lowest empty Kohn–Sham levels are given where they lie at the guest, shifted for its images, which can put them outside the gap.", "cells": "The film is modelled by 6 periodic cells, with no surface, which were chosen from 12 for a low energy, a wide gap and few dangling bonds. First the learned potential PET-MAD-S 1.6 quenched them from the melt at a median rate of about 70 K/ps, with springs to keep hot anions from pairing. r²SCAN, in an earlier build of our DFT code, then aged each by keeping whichever of over 100 local disturbances lowered it, and r²SCAN+rVV10 relaxed it to zero stress. This record uses 2 of them.", "check_against_measurements": "This film and charge haven't been checked. In the method's main check, which it missed, singly charged ions' barriers in SiO₂ and As₂Se₃ were about a quarter too low. Six looser comparisons were from 56% too low to 31% too high, and four disputed or doubtful measurements were missed by factors of 2 to 9.", "known_errors": "Cells' barriers scatter by a median 21% of their mean. A missed chain leaves a barrier too high, and a missed site too low. Searched twice as hard from another seed, 11 barriers under 2.8 eV moved by a mean of 7% (37% at worst). Higher ones are usually too high: 11 moved by a mean of 12% (39% at worst), mostly downwards. The RPA, at r²SCAN's structures, differed from 113 full shells' barriers by a mean of 4%, and VASP's r²SCAN from 14 barriers by 1%. In cells four times as large, 9 barriers at charge +1 moved by a mean of 1.4%, and 3 other saddles weren't found again. Real films have rarer and deeper traps, and other defects, than a few small cells do.", "film_alone": {"atoms_in_a_cell": {"Hf": 20, "N": 20, "O": 50, "Si": 20}, "density_g_per_cm3": 6.31, "r²SCAN_permittivity_at_Γ_as_a_median_of_three_cells": {"static": 11.9, "optical": 3.76}, "gap_at_Γ_eV": {"r²SCAN": 3.48, "r²SCAN+rVV10": 3.44, "PBEsol": 3.03, "HSE06": 4.38, "DD-PBE0": 5.3}}, "definitions": "A cell's barrier is the highest top on the lowest chain of hops found that takes the guest from its lowest site to a site at least 10 Å away, and counts from the lowest site. The search, in r²SCAN, pulled the guest from the low sites in many directions, ran elastic bands between some of them, converged the saddles that mattered, and relaxed to both sides of each. The other methods were run only at the first site and r²SCAN's one or two highest tops, so they can miss their own highest. It's that atom's own barrier, with no field and no other defect. The charge is the whole cell's, and the barrier has no correction for its images. The film's strain energy is that of its atoms as they stand, with the guest taken away, over the untouched film. Its lasting change compares the last site with the first, each emptied and relaxed. Two of the film's atoms count as bonded up to 0.33 Å over their covalent radii's sum, unless both are Si, Ge, B or P and they share two or more N, O or C neighbours. A bond is listed as broken or made only if their distance also changes by over 0.5 Å, and a metal's contacts with metals, Si or Ge aren't listed.", "this_charge's_mean_energy_over_the_stablest_at_mid-gap_eV": {"r²SCAN": 0.0, "HSE06": 0.0}, "methods_spread_percent_of_r²SCAN's": 14, "methods_agree_on_the_cells'_order": true, "by_cell": {"cell 1": {"search": "3 paths that a learned potential proposed, 215 pulls (38 of them drawing together atoms of the film that had lost a bond) and 9 bands met 137 sites and 27 converged saddles, in 11,277 force calls, of which the last 7,260 gained little or nothing.", "r²SCAN": {"lowest_site": {"film's_bonds_changed": {"broken": {"Hf–O": 10, "Hf–N": 2, "Si–O": 1}, "made": {"Hf–O": 7, "Hf–N": 4, "Si–O": 1}}, "neighbours_Å": "O 2.39, O 2.46, O 2.49, N 2.50", "guest's_Bader_charge_e": 1.4, "cell's_moment_μB": 0, "film's_strain_energy_eV": 1.07, "atoms_within_3.6_Å_of_the_guest_xyz": "O -1.95 0.12 -1.37; O -0.25 -2.09 -1.28; O 0.77 -0.41 2.33; N 2.20 -0.13 -1.18; O -1.66 -1.74 1.34; O 1.67 2.01 1.41; O -0.13 1.73 -2.41; Si 1.98 0.68 2.31; Si -1.69 1.32 -2.41; Si 3.50 0.26 -0.18; Hf 1.90 1.13 -2.77; Hf -0.93 -1.32 3.15; Hf -2.09 -1.75 -2.30"}, "highest_top": {"distance_from_the_lowest_site_Å": 3.3, "film's_bonds_changed_since_then": {"broken": {"Hf–N": 1, "Hf–O": 1, "Si–N": 1, "Si–O": 1}, "made": {"Hf–O": 7, "Hf–N": 2, "Si–N": 2, "Si–O": 1}}, "neighbours_Å": "O 2.37, O 2.37, O 2.43, O 2.43, N 2.58", "guest's_Bader_charge_e": 1.33, "cell's_moment_μB": 0, "lowest_empty_level": {"over_the_film's_valence_edge_eV": 2.65, "share_on_the_guest": 0.27}, "film's_strain_energy_eV": 2.94, "atoms_within_3.6_Å_of_the_guest_xyz": "O -1.12 2.06 -0.27; O -1.01 0.69 2.03; O -0.32 -2.33 -0.60; O 2.10 -1.16 0.40; N 1.52 1.93 -0.81; O -1.95 -1.56 1.39; Hf -2.65 0.85 0.74; Si 0.24 2.92 -0.10; Si -0.86 -2.69 1.00; O -3.05 -0.16 -0.91; Hf 3.12 0.56 -0.46; O 0.43 -2.63 2.01; Hf 1.76 -2.54 -1.40; O 0.77 -1.66 -2.94"}, "hops": [{"top_eV": 2.13, "neighbours_at_the_top_Å": "O 2.32, O 2.46, N 2.49, O 2.50, O 2.65", "next_site_eV": 1.76, "neighbours_there_Å": "O 2.33, O 2.43, N 2.48, O 2.51", "guest_moves_Å": 0.1, "film's_largest_move_Å": 1.2, "lesser_sites_passed": 2}, {"top_eV": 3.13, "neighbours_at_the_top_Å": "O 2.31, O 2.40, O 2.50, N 2.51, O 2.68", "next_site_eV": 1.33, "neighbours_there_Å": "O 2.31, O 2.36, N 2.49, O 2.53", "guest_moves_Å": 0.0, "film's_largest_move_Å": 1.5}, {"top_eV": 4.29, "neighbours_at_the_top_Å": "O 2.37, O 2.37, O 2.43, O 2.43, N 2.58", "next_site_eV": 3.02, "neighbours_there_Å": "O 2.25, O 2.56, N 2.58, O 2.70", "guest_moves_Å": 5.1, "film's_largest_move_Å": 1.1, "lesser_sites_passed": 1}, {"top_eV": 4.07, "neighbours_at_the_top_Å": "O 2.26, N 2.56, O 2.58, O 2.71", "next_site_eV": 3.32, "neighbours_there_Å": "O 2.25, N 2.56, O 2.58, O 2.63", "guest_moves_Å": 0.1, "film's_largest_move_Å": 1.1}, {"top_eV": 4.01, "neighbours_at_the_top_Å": "O 2.25, N 2.56, O 2.60, O 2.60", "next_site_eV": 2.75, "neighbours_there_Å": "O 2.15, N 2.28, O 2.30, N 2.62, Hf 2.79", "guest_moves_Å": 2.6, "film's_largest_move_Å": 1.4, "lesser_sites_passed": 2}, {"top_eV": 3.18, "neighbours_at_the_top_Å": "O 2.17, O 2.36, N 2.55, O 2.66, O 2.71, Hf 2.96", "next_site_eV": 1.45, "neighbours_there_Å": "O 2.36, O 2.42, O 2.61, N 2.63, N 2.75", "guest_moves_Å": 4.3, "film's_largest_move_Å": 0.7}], "film's_bonds_changed_at_the_end": {"broken": {"Hf–O": 6, "Hf–N": 3, "Si–N": 1, "Si–O": 3}, "made": {"Hf–O": 10, "Hf–N": 3, "Si–N": 2, "Si–O": 2}}, "lasting_change_in_the_film_eV": 0.78}}, "cell 2": {"search": "6 paths that a learned potential proposed, 371 pulls (13 of them drawing together atoms of the film that had lost a bond) and 11 bands met 96 sites and 36 converged saddles, in 15,017 force calls, of which the last 7,244 gained little or nothing.", "r²SCAN": {"lowest_site": {"film's_bonds_changed": {"broken": {"Hf–O": 3, "Si–N": 1}, "made": {"Hf–O": 1, "Si–O": 1}}, "neighbours_Å": "N 2.36, N 2.57, N 2.59", "guest's_Bader_charge_e": 1.26, "cell's_moment_μB": 0, "highest_filled_level": {"over_the_film's_valence_edge_eV": -0.48, "share_on_the_guest": 0.03}, "film's_strain_energy_eV": 2.34, "atoms_within_3.6_Å_of_the_guest_xyz": "N 1.84 -0.66 1.31; N -1.67 -0.64 1.84; N 1.21 2.09 0.93; O -1.68 2.11 0.90; O 1.51 0.39 -2.73; Si 3.13 -0.39 0.29; Si -0.56 -0.86 3.11; O 0.34 0.48 3.25; N 2.85 -1.34 -1.13; Si 1.22 1.69 2.64; Si 1.68 -2.26 1.92; O -1.20 -3.19 0.31; O 3.35 1.12 -0.38"}, "highest_top": {"distance_from_the_lowest_site_Å": 4.9, "film's_bonds_changed_since_then": {"broken": {"Si–O": 1}, "made": {"Hf–O": 1, "Si–N": 1}}, "neighbours_Å": "O 2.36, O 2.36, O 2.39, O 2.56, Hf 2.98", "guest's_Bader_charge_e": 1.37, "cell's_moment_μB": 0, "lowest_empty_level": {"over_the_film's_valence_edge_eV": 1.36, "share_on_the_guest": 0.5}, "film's_strain_energy_eV": 2.45, "atoms_within_3.6_Å_of_the_guest_xyz": "O 2.06 -0.62 0.97; O -1.13 2.07 0.10; O 0.68 1.47 1.76; O -1.89 0.31 -1.69; O -0.69 -2.63 0.34; Si 0.21 2.78 0.77; Hf -0.49 -2.22 -1.92; N 1.45 -2.45 -0.95; Si 2.11 0.62 2.10; Si -2.39 1.66 -0.88; O 1.30 2.75 -0.40; Hf 1.26 -2.97 1.21; N -0.33 -0.86 -3.40; Hf 3.19 -1.32 -0.77; O -0.21 1.78 -3.08; Si -1.26 0.55 -3.29"}, "hops": [{"top_eV": 4.42, "neighbours_at_the_top_Å": "O 2.36, O 2.36, O 2.39, O 2.56, Hf 2.98", "next_site_eV": 1.6, "neighbours_there_Å": "O 2.23, O 2.24, O 2.41, Hf 3.15", "guest_moves_Å": 6.6, "film's_largest_move_Å": 1.1, "lesser_sites_passed": 1}, {"top_eV": 3.3, "neighbours_at_the_top_Å": "O 2.27, O 2.33, O 2.36, O 2.62, O 2.71", "next_site_eV": 2.61, "neighbours_there_Å": "O 2.26, O 2.44, O 2.45, O 2.47, O 2.69, N 2.76", "guest_moves_Å": 2.8, "film's_largest_move_Å": 0.8, "lesser_sites_passed": 1}, {"top_eV": 4.32, "neighbours_at_the_top_Å": "N 2.22, O 2.36, O 2.39, O 2.46", "next_site_eV": 4.02, "neighbours_there_Å": "N 2.14, O 2.27, O 2.32, O 2.51", "guest_moves_Å": 2.3, "film's_largest_move_Å": 1.8, "lesser_sites_passed": 1}, {"top_eV": 4.24, "neighbours_at_the_top_Å": "N 2.17, O 2.24, O 2.42, O 2.52, Hf 3.19", "next_site_eV": 0.33, "neighbours_there_Å": "N 2.47, O 2.58, N 2.62, N 2.62", "guest_moves_Å": 3.4, "film's_largest_move_Å": 1.8}], "film's_bonds_changed_at_the_end": {"broken": {"Si–O": 1}, "made": {"Hf–O": 1, "Si–N": 1}}, "lasting_change_in_the_film_eV": -0.36}}}, "doubts": ["Some of these results are doubtful; see the notes after them."], "notes_on_the_results": {"doubts": ["In cell 1 the guest leaves the film damaged, so a lower way probably exists, which may be a collective one."]}, "run_times": ["further relaxations at one charge, in r²SCAN at the searches' cutoff, in our DFT code, 2 runs (111 atoms): 65 to 86 s each on one H100.", "a stretch of the search for hops, in r²SCAN at the searches' cutoff, in our DFT code, 4 runs (111 atoms): 447 to 1,425 s each on one H100.", "searches for saddles and their ends with a learned potential, and not DFT, 4 runs (111 atoms): 106 to 426 s each on one shared H100.", "saddles from proposed paths, in r²SCAN at the searches' cutoff, in our DFT code, 2 runs (111 atoms): 98 to 123 s each on one H100.", "single points in r²SCAN, with the search for lower states, in our DFT code, 8 runs (110 to 111 atoms): 206 to 915 s each on 8 vCPUs (AMD EPYC 9755).", "single points in r²SCAN, then r²SCAN+rVV10, then PBEsol, with the search for lower states, in our DFT code, 5 runs (111 atoms): 245 to 314 s each on 8 vCPUs (AMD EPYC 9755).", "single points in HSE06, then DD-PBE0, with the search for lower states, in our DFT code, 5 runs (111 atoms): 20 to 27 s each on one H100.", "relaxations of the film with the guest taken out, in r²SCAN at the searches' cutoff, in our DFT code, 2 runs (110 atoms): 368 to 409 s each on 4 vCPUs (AMD EPYC 9755)."]}